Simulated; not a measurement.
{"formula": "Sc2Ni4GaSi3", "space_group": "P-4m2", "property": "optical response and colour of a metal", "method": {"name": "r²SCAN", "program": "dft", "known_error": "In our tests on 21 metals, its reflectance near 633 nm missed the measured one by 4 percentage points in the median, but by 19 to 28 in copper, TiN and AuAl₂, and in an earlier test by 38 in VN."}, "notes": ["The spectrum is that of independent particles, without local fields or spin–orbit coupling. The free electrons' damping isn't calculated, but taken as 0.1 eV. The transitions between bands are smeared by 0.1 eV, and their lifetimes, which would smooth peaks and dips, are left out.", "A reflectance is a flat surface's at normal incidence, and the colour is that of its mirror reflection in daylight. They and ε are means over polarisations. The film is free-standing and has that mean ε, and the sunlight is AM1.5G. The sphere is far smaller than the wavelength, and a value for a range is a mean over photon energy. The dip is the lowest clear local minimum from 390 to 750 nm, and its place is only rough.", "The lowest plasmon is taken as the first energy at which ε₁ rises through zero with an ε₂ under 2, or under 5 if that zero is sharp. The strongest peak of energy loss can lie far higher. Over 8 eV ε₁ often grazes zero, so the plasmon can be many eV wide, and another zero could have counted. Its energy hasn't been tested against measurement."], "values": {"unscreened_plasma_energy_of_free_electrons_eV": 4.79, "least_unscreened_plasma_energy_over_polarisations_eV": 3.91, "polarisation_of_plasmon_and_onset": "across c", "lowest_plasmon_eV": 17.38, "interband_onset_eV": null, "reflectance_percent": {"450 nm": 41, "550 nm": 43, "633 nm": 46, "650 nm": 50}, "permittivity_at_633_nm": {"ε1": -1.1, "ε2": 11}, "dip_in_reflectance": {"wavelength_nm": 440, "reflectance_percent": 41}, "interband_ε2": {"0.5 eV": 61, "0.75 eV": 40, "1 eV": 29, "1.25 eV": 17, "1.5 eV": 12, "2 eV": 10, "3 eV": 13, "5 eV": 7.6}, "plasmonic_quality_−ε1/ε2_at_633_nm": 0.1, "colour_CIELAB": {"L*": 72, "a*": 1, "b*": 2, "C*": 2}, "sunlight_absorbed_by_an_opaque_piece_percent": 41, "daylight_through_a_10_nm_film_percent": 36, "width_of_hyperbolic_range_eV": 0.0, "absorption_of_a_small_sphere_in_water_um2_per_um3": {"400 to 700 nm": 19, "700 to 1350 nm": 7.3}, "mean_interband_ε2_from_800_to_2500_nm": 29}, "structure": {"cell": {"a": 3.812, "c": 9.575}, "sites": [["Sc", "2g", 0, 0.5, 0.2477], ["Ni", "1a", 0, 0, 0], ["Ni", "1b", 0.5, 0.5, 0], ["Ni", "2g", 0, 0.5, 0.6395], ["Ga", "1c", 0.5, 0.5, 0.5], ["Si", "1d", 0, 0, 0.5], ["Si", "2g", 0, 0.5, 0.869]], "relaxed_in": "r²SCAN", "starting_structure": "a calculated one from the Alexandria database"}, "ground_state": {"method": "r²SCAN", "program": "dft", "energy_above_hull_meV_per_atom": 22, "magnetic_order": "none"}, "notes_on_the_results": {"notes": ["The free electrons' plasma energy is 4.79 eV (5.2 across c and 3.9 along c). The plasmon is given for light polarised across c, where the crystal conducts best. That polarisation's ε₁ first rises through zero at 1.98 eV, but with an ε₂ of 12 that is too damped to count as a plasmon. The lowest zero that is sharp, or has little loss, is the plasmon at 17.38 eV.", "For light polarised across c, the ε₂ of the transitions between bands is already over 1 at 0.3 eV, the lowest energy that is looked at, so no onset is given. A clear window, in which it stays under 1 just above the plasmon, is looked for only where the plasmon lies under 5 eV.", "Between 0.5 and 5 eV, a small sphere of it in water absorbs with its most prominent peak at 1.96 eV, where its cross-section for each volume is 20 μm² per μm³ and ε is −2.7 + 7.4i for the polarisation that absorbs most. By 5 eV that cross-section has risen further, to 61. The sphere's plasmon needs ε₁ near −3.5 and a small ε₂.", "From 5.46 eV to 6.18 eV, ε₁ is negative for one polarisation and positive for another, and that is the widest of several such stretches. But to count as hyperbolic it has to be larger in size than ε₂ in both, and no such range is 0.05 eV wide. Within that stretch it comes nearest at 5.92 eV, where ε is 1.2 + 8.2i across c and −1.4 + 7.0i along c."]}, "run_times": {"this_property": ["r²SCAN single point with independent-particle optics (10 atoms, 432 k-points, 137 bands, k·p interpolation between the k-points): 1.9 min on 4 vCPUs (AMD EPYC)."]}}